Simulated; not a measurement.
{"formula": "Sc2MgCu2Au2Al", "space_group": "P-4m2", "property": "electric field gradients and quadrupole couplings", "method": {"name": "r²SCAN", "program": "dft", "known_error": "These runs use's own PAW data, which differ from the ground state's."}, "notes": ["The gradients are for atoms at rest. Vzz is the tensor's principal value of largest size. A coupling is the size of eQVzz/h, for the isotope's tabulated quadrupole moment Q (Stone, IAEA, INDC(NDS)-0833, 2021). A site's number counts its element's sites in the structure's order.", "Spin–orbit coupling is left out, which can move the gradients at and beside Au. In our tests it moved some heavy elements' by next to nothing, and Bi's in Bi₂Se₃ by over half."], "caution": "Some of these results are doubtful; see the notes after them.", "structure": {"cell": {"a": 4.519, "c": 6.529}, "sites": [["Sc", "1a", 0, 0, 0], ["Sc", "1c", 0.5, 0.5, 0.5], ["Mg", "1b", 0.5, 0.5, 0], ["Cu", "2g", 0, 0.5, 0.2656], ["Au", "2g", 0, 0.5, 0.7442], ["Al", "1d", 0, 0, 0.5]], "relaxed_in": "r²SCAN", "starting_structure": "a calculated one from the Open Quantum Materials Database"}, "values": {"sites": {"Sc1": {"Vzz_1e21_V_per_m2": 0.37, "asymmetry": 0.0, "isotope": "45Sc", "quadrupole_coupling_size_MHz": 1.99, "highest_NQR_line_MHz": 0.427}, "Sc2": {"Vzz_1e21_V_per_m2": -0.08, "asymmetry": 0.0, "isotope": "45Sc", "quadrupole_coupling_size_MHz": 0.401, "highest_NQR_line_MHz": 0.086}, "Mg": {"Vzz_1e21_V_per_m2": -0.32, "asymmetry": 0.0, "isotope": "25Mg", "quadrupole_coupling_size_MHz": 1.56, "highest_NQR_line_MHz": 0.467}, "Cu": {"Vzz_1e21_V_per_m2": 1.1, "asymmetry": 0.8, "isotope": "63Cu", "quadrupole_coupling_size_MHz": 5.87, "highest_NQR_line_MHz": 3.23}, "Au": {"Vzz_1e21_V_per_m2": 5.72, "asymmetry": 0.43, "Vzz_axis": "at right angles to c", "isotope": "197Au", "quadrupole_coupling_size_MHz": 75.7, "highest_NQR_line_MHz": 39.0}, "Al": {"Vzz_1e21_V_per_m2": 0.66, "asymmetry": 0.0, "isotope": "27Al", "quadrupole_coupling_size_MHz": 2.34, "highest_NQR_line_MHz": 0.701}}}, "ground_state": {"method": "r²SCAN", "program": "dft", "energy_above_hull_meV_per_atom": 66, "magnetic_order": "none"}, "notes_on_the_results": {"notes": ["By Löwdin's projections in the DFT code, Au's d orbitals hold 9.61 electrons, and dxy + dx²−y² − (dxz + dyz)/2 − dz² is −0.02, with z along the axis of Vzz. These counts move charge from anions to cations, so they compare only between sites with like neighbours, and to about 0.03 electron. A positive imbalance makes Vzz more positive, but uneven p orbitals, which aren't counted, often outweigh it.", "The gradient at Au is less sure than the known error says. Those of linear gold(I) were 11 to 38% too small, and those of square-planar gold(III) up to 1.9 mm/s off, most of all where the measured one is near zero.", "At Sc1, Sc2, Mg, Cu and Al, a coarser mesh of k-points may change the gradient by up to a quarter, or by 0.04 × 10²¹ V/m² where it is small.", "Where the asymmetry is near 1, Vzz's sign and axis say little."]}, "run_times": {"this_property": ["r²SCAN single point with electric field gradients (8 atoms, 2,916 k-points): 3.1 min on 4 vCPUs (Intel Xeon).", "r²SCAN single point with electric field gradients on a coarser k-mesh as a check (8 atoms, 1,372 k-points): 1.9 min on 4 vCPUs (Intel Xeon).", "r²SCAN single point (8 atoms, 640 k-points): 42 s on 4 vCPUs (Intel Xeon).", "Together these used 23 vCPU-minutes."]}}